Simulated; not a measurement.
{"formula": "CuAu", "space_group": "P4/mmm", "property": "Raman spectrum", "method": {"name": "harmonic modes at Γ, from force constants by perturbation theory in r²SCAN", "program": "The DFT code, with our own scripts for the modes and their symmetries", "known_error": "In our tests on 8 metals, half of 23 measured Raman lines were met within 2.1%, but three were 13 to 15% off."}, "notes": ["The k-points can move a metal's low modes far: in our tests a denser mesh raised one by half in one metal, and made a large imaginary one real in another.", "The values leave out spin–orbit coupling."], "caution": "Some of these results are doubtful; see the notes after them.", "structure": {"cell": {"a": 2.864, "c": 3.543}, "sites": [["Cu", "1a", 0, 0, 0], ["Au", "1d", 0.5, 0.5, 0.5]], "relaxed_in": "r²SCAN", "starting_structure": "a measured one from the Crystallography Open Database"}, "values": {"lines_allowed_by_symmetry": 0, "strongest_line_cm-1": null, "strongest_line_percent_of_area": null, "strongest_line_efficiency_1e-9_per_cm_per_sr": 0, "total_efficiency_1e-9_per_cm_per_sr": 0, "lines": [], "optical_modes_by_where_symmetry_allows_them": {"infrared": "A2u + Eu"}}, "ground_state": {"method": "r²SCAN", "program": "dft", "energy_above_hull_meV_per_atom": 0, "magnetic_order": "none"}, "notes_on_the_results": {"notes": ["There is no first-order Raman line. Weaker scattering by pairs of phonons isn't calculated.", "Its harmonic spectrum, by frozen waves, has a mode of 18i cm⁻¹ at R, so the crystal may distort at 0 K, and all of this is for the undistorted structure."]}, "run_times": {"this_property": ["r²SCAN DFPT Γ-point phonons with their ground state (2 atoms, 6,656 k-points): 1.9 min on 16 vCPUs (AMD EPYC)."]}}